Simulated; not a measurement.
{"formula": "C9H9BrO", "space_group": "P2_1/c", "property": "refractive index and optical absorption", "method": {"name": "r²SCAN+rVV10 by independent particles, moved to HSE06's gap, without excitons, local fields, phonons or spin–orbit coupling", "program": "dft", "known_error": "In our tests on three crystals of molecules or rare-gas atoms the refractive index was 6 to 9% too high, partly because their relaxed cells are denser than the measured ones."}, "notes": ["The onsets rest on HSE06's gap, which is too narrow in such crystals, and leave out excitons, which lower a real edge and so take back much of that error, or reverse it. In our two tests, that gap lay 0.3 and 0.4 eV above the measured edge of absorption.", "Coordinates of k are in the reciprocal axes of the conventional cell.", "The remaining notes are on the crystal's structure and ground state.", "In a crystal of molecules, the gap in r²SCAN+rVV10 was typically 35 to 45% narrower than by G₀W₀ in our tests."], "values": {"refractive_index_at_long_wavelengths": 1.76, "electronic_permittivity": 3.11, "refractive_index_at_589_nm": 1.8, "refractive_index_at_589_nm_by_polarisation": {"at 19° from a": 1.76, "along b": 1.78, "at 49° from c": 1.86}, "birefringence_at_long_wavelengths": 0.089, "birefringence_at_589_nm": 0.099, "abbe_number": 29, "onset_of_direct_absorption_at_1_per_μm_eV": 5.0, "onset_above_band_gap_eV": 0.02, "onset_of_direct_absorption_at_10_per_μm_eV": 5.09, "direct_absorption_at_589_nm_per_μm": 0, "efficiency_of_an_ideal_solar_cell_0.5_μm_thick_by_direct_absorption_percent": 0.0}, "structure": {"cell": {"a": 11.906, "b": 4.87, "c": 15.872, "beta": 120.76}, "sites": [["C", "4e", 0.1076, 0.0577, 0.1369], ["C", "4e", 0.1198, 0.717, 0.2691], ["C", "4e", 0.171, 0.5865, 0.7346], ["C", "4e", 0.201, 0.6035, 0.3616], ["C", "4e", 0.2287, 0.1377, 0.1326], ["C", "4e", 0.3013, 0.5057, 0.7921], ["C", "4e", 0.3318, 0.6813, 0.4179], ["C", "4e", 0.333, 0.2078, 0.2386], ["C", "4e", 0.3836, 0.6227, 0.883], ["H", "4e", 0.0191, 0.6496, 0.2245], ["H", "4e", 0.0402, 0.5739, 0.5763], ["H", "4e", 0.0544, 0.2417, 0.1367], ["H", "4e", 0.1635, 0.052, 0.8897], ["H", "4e", 0.2633, 0.5345, 0.6081], ["H", "4e", 0.3157, 0.0854, 0.7573], ["H", "4e", 0.3935, 0.587, 0.4891], ["H", "4e", 0.4859, 0.565, 0.9247], ["H", "4e", 0.4911, 0.1286, 0.7509], ["O", "4e", 0.4627, 0.1882, 0.2593], ["Br", "4e", 0.2005, 0.0681, 0.539]], "relaxed_in": "r²SCAN+rVV10", "starting_structure": "a measured one from the Crystallography Open Database"}, "ground_state": {"method": "r²SCAN+rVV10", "program": "dft", "energy_above_hull_meV_per_atom": 163, "magnetic_order": "none"}, "notes_on_the_results": {"notes": ["Every transition is moved up by 0.82 eV, which makes the least direct gap 5.00 eV, as in HSE06. That is also its band gap, to within 0.02 eV.", "The transition across r²SCAN+rVV10's least direct gap, at the zone-boundary point k = (0.5, 0.5, 0), is weak: its Kane energy 2|p|²/m is 0.85 eV, as a mean over polarisations. Several states lie at each end, and the Kane energy is summed over those at one end. The first transition at that point whose mean Kane energy is 1 eV or more lies 0.13 eV higher. But absorption is strong just above that gap, so the transition across the least direct gap doesn't describe the edge.", "Some polarisation reaches 1 per μm at 5.00 eV, and at 5.25 eV all of them do, a spread of 0.24 eV. The first polarisation lies along c and the last nearly perpendicular to the bc plane, 88° apart.", "Up to 12 eV, the mean ε₂, smoothed by 0.1 eV, has peaks of 5.7 at 5.9 eV and 2.7 at 9.6 eV.", "The remaining notes are on the crystal's structure and ground state.", "Its volume ends 7% smaller than in the measured structure from which it began. The calculation leaves out thermal and zero-point expansion."]}, "run_times": {"this_property": ["HSE06 single point with band energies (80 atoms, 8 k-points, bands at 4 k-points): 29 s on 32 vCPUs (Intel Xeon).", "r²SCAN+rVV10 single point with independent-particle optics (80 atoms, 24 k-points, 12-point k-mesh for the optics, 308 bands, k·p interpolation between the k-points): 66 s on 16 vCPUs (Intel Xeon).", "r²SCAN+rVV10 single point with independent-particle optics (80 atoms, 24 k-points, 1 k-point for the optics, 120 empty bands): 43 s on 16 vCPUs (Intel Xeon).", "Together these used 45 vCPU-minutes."]}}